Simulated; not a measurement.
{"formula": "V2MnGa2", "space_group": "C2/m", "property": "relaxed structure and formation energy", "method": {"name": "r²SCAN", "program": "dft", "known_error": "On magnetic metals in our tests, it missed measured formation enthalpies by 0.08 eV per atom and volumes by 2% on average. Its competing phases and elements may have used any of our builds. Put on one zero, their energies agreed within 0.13 meV per atom in nine of ten, but about one magnetic run in fifty ended in another state."}, "notes": ["A learned potential took the relaxation's first steps, and DFT finished it. No distortion of lower symmetry was looked for, except any that an order of spins or orbitals brings, so the crystal may be unstable against one.", "The hull is built from a list of measured and predicted phases of these elements, in the same method. Most of those were relaxed by a learned potential and then loosely by DFT, which in a few left the potential's cell as it was.", "In our tests the cohesive energies of 22 transition metals missed by 0.4 eV per atom on average, and a compound carries its elements' errors in proportion.", "The states at the Fermi level are averaged over about 0.1 eV.", "The formation energy is relative to bcc V, antiferromagnetic δ-Mn (lower in r²SCAN than its usual form) and α-Ga.", "Our list of phases has no other structure of this formula, so none was compared.", "r²SCAN can give a metal moments that are too large, or that the real one lacks, and can choose the wrong order.", "r²SCAN's large moments on V made several metals' volumes over 5% too large in our tests."], "values": {"formation_energy_eV_per_atom": -0.241, "energy_above_hull_meV_per_atom": 64, "cohesive_energy_eV_per_atom": 3.89, "band_gap_eV": 0.0, "states_at_fermi_level_per_eV_per_atom": 0.39, "unenhanced_sommerfeld_coefficient_mJ_per_K2_per_mol_of_atoms": 0.93, "density_g_per_cm3": 7.03, "volume_Å3_per_atom": 14.0, "magnetic_order": "antiferromagnetic", "kind_of_order_is_decided_in_this_method": true, "net_moment_μB_per_formula_unit": 0.0, "dimensions_of_bonding": 3, "is_polar": false, "nearest_neighbours_Å": {"V–V": 2.56, "V–Mn": 2.59, "Mn–Ga": 2.6}, "neighbours": {"V": "5 V (2 at 2.56, 1 at 3.06 and 2 at 3.23 Å), 3 Mn (2 at 2.59 and 1 at 3.03 Å) and 6 Ga at 2.66 to 3.00 Å", "Mn": "6 V (4 at 2.59 and 2 at 3.03 Å) and 6 Ga (4 at 2.60 and 2 at 2.95 Å)", "Ga": "3 Mn (2 at 2.60 and 1 at 2.95 Å), 6 V at 2.66 to 3.00 Å and 3 Ga (2 at 2.74 and 1 at 2.98 Å)"}, "shortest_distances_of_other_pairs_Å": {"Mn–Mn": 3.23}, "lowest_mixture_of_other_formulas": [{"formula": "VGa", "space_group": "P4/mmm", "share_of_atoms": 0.6, "formation_energy_eV_per_atom": -0.301, "structure_is_by_analogy": true}, {"formula": "Mn2VGa", "space_group": "Fm-3m", "share_of_atoms": 0.4, "formation_energy_eV_per_atom": -0.311, "structure_is_from": "the Materials Project"}], "energy_above_that_mixture_meV_per_atom": 64}, "structure": {"cell": {"a": 9.121, "b": 3.229, "c": 6.542, "beta": 133.4}, "sites": [["V", "4i", 0.3971, 0, 0.6106], ["Mn", "2a", 0, 0, 0], ["Ga", "4i", 0.2026, 0, 0.7927]], "relaxed_in": "r²SCAN", "before_relaxation": {"source": "a calculated one from the Alexandria database", "space_group": "C2/m", "cell": {"a": 8.92, "b": 3.135, "c": 6.41, "beta": 132.07}, "sites": [["V", "4i", 0.3979, 0, 0.6146], ["Mn", "2a", 0, 0, 0], ["Ga", "4i", 0.2042, 0, 0.7956]]}}, "run_times": {"relaxation_and_ground_state": ["The learned potential PET-OMat, first guess at the structure, which DFT may not use (5 atoms): 9 s on 4 vCPUs (Intel Xeon).", "r²SCAN single point, 6 runs (5 atoms, spin-polarised): from 16 s (144 k-points) to 8.7 min (576 k-points, light settings) on 4 vCPUs, summing to 19 min.", "r²SCAN relaxation, 3 runs (spin-polarised): from 9 s (5 atoms, 576 k-points, 7 steps) to 13 s (10 atoms, 300 k-points, 7 steps) on 16 vCPUs (AMD EPYC), summing to 33 s.", "r²SCAN single point, 4 runs (5 atoms, light settings): from 12 s (648 k-points, spin-polarised) to 26 s (864 k-points, spin-polarised) on 4 vCPUs, summing to 81 s.", "r²SCAN single point, 16 runs (spin-polarised): from 6 s (10 atoms, 288 k-points, light settings) to 62 s (20 atoms, 216 k-points, light settings) on 16 vCPUs, summing to 3.9 min.", "r²SCAN single point with band energies (10 atoms, 660 k-points, bands at 414 k-points, spin-polarised): 37 s on 16 vCPUs (Intel Xeon).", "Together these used 2.7 vCPU-hours."]}}